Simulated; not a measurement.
{"formula": "Rb3Cd2Cl2F5", "space_group": "I4/mmm", "property": "band gap under pressure", "method": {"name": "r²SCAN, from cells of slightly less and more volume with the shape and atoms relaxed, at 0 K", "program": "dft", "known_error": "In our tests of r²SCAN on nine mostly stiff crystals without moments, the gap's dE/d ln V was on average 1.0 eV from the measured one and its dE/dP 7 meV per GPa, though a soft crystal's error per GPa can be many times that."}, "notes": ["The remaining notes are on the crystal's structure and ground state.", "The gap of a halide in r²SCAN is typically 25 to 35% too narrow, by our tests."], "values": {"gap_slope_with_pressure_meV_per_GPa": 62.5, "gap_slope_with_log_volume_eV": -2.21, "least_direct_gap_slope_with_log_volume_eV": -2.5, "hydrostatic_bulk_modulus_GPa": 35.3}, "structure": {"cell": {"a": 4.514, "c": 24.503}, "sites": [["Rb", "2a", 0, 0, 0], ["Rb", "4e", 0, 0, 0.1685], ["Cd", "4e", 0, 0, 0.4106], ["Cl", "4e", 0, 0, 0.306], ["F", "2b", 0, 0, 0.5], ["F", "8g", 0, 0.5, 0.0859]], "relaxed_in": "r²SCAN", "starting_structure": "a calculated one from the Alexandria database"}, "ground_state": {"method": "r²SCAN", "program": "dft", "energy_above_hull_meV_per_atom": 1, "band_gap_eV": 4.23, "magnetic_order": "none"}, "notes_on_the_results": {"notes": ["With 2% less and more volume (steps of 0.02 in ln V), and the shape and atoms relaxed, the pressure changes by +0.77 and −0.65 GPa, which is a bulk modulus of 35.3 GPa. Each 1% of volume changes a by 0.25% and c by 0.50%.", "The r²SCAN gap changes by +45 meV when squeezed and by −43 meV when stretched, so dE/d ln V is −2.21 eV and dE/dP is 62.5 meV per GPa.", "The least direct gap changes by +54 meV when squeezed and by −46 meV when stretched, so its dE/d ln V is −2.50 eV and its dE/dP is 70.6 meV per GPa."]}, "run_times": {"this_property": ["r²SCAN relaxation in a fixed cell, 7 runs (12 atoms, 144 k-points): from 4 s (1 step) to 16 s (5 steps) on 16 vCPUs (Intel Xeon), summing to 65 s.", "r²SCAN single point with band energies, 3 runs (12 atoms, 49 k-points, bands at 26 k-points): 19 to 20 s each on 4 vCPUs (Intel Xeon), summing to 59 s.", "Together these used 21 vCPU-minutes."]}}